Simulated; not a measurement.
{"formula": "Cu2GeS3", "space_group": "Imm2", "property": "Seebeck coefficient against doping and temperature", "of": {"carriers": "holes"}, "method": {"name": "Boltzmann equation at a constant relaxation time, on r²SCAN's bands with spin–orbit coupling", "program": "The DFT code and BoltzTraP2 26.3.1", "known_error": "In our tests on six undoped semimetals at 300 K, it had the wrong sign in four, and missed the measured coefficients by 9 to 177 μV/K. In our tests on 18 doped crystals with gaps under 1 eV in r²SCAN, it missed 76 measured coefficients by 24 μV/K in the median, and nine in ten by under 100."}, "notes": ["BoltzTraP2 interpolated the bands from 325 k-points that symmetry leaves distinct, and misses further points near the edges by about 2 meV.", "Each mass is that of one parabolic band with as many holes and the same conductivity or Seebeck coefficient. Those are of the holes alone, and count the undoped crystal's own among them.", "While one sign of carrier conducts, the coefficient depends on how the relaxation time changes with energy, and not on its length. The second set of values has scattering in proportion to the density of states, which in doped crystals missed measurements by more, nearly always falling short, and sometimes had the wrong sign. Among undoped semimetals it had the measured sign in CoSi, NbP, NbAs and TaAs, but on r²SCAN's bands not in Fe₂VAl.", "Doping only moves the Fermi level in the static crystal's bands, which is crude at 10²¹ per cm³. Phonon drag and polarons are left out, and whether the crystal can be so doped or so heated isn't calculated.", "The remaining notes are on the crystal's structure and ground state.", "r²SCAN puts Cu's and Ag's filled d levels too high, so such a compound's gap is typically 0.6 to 1.1 eV too narrow, and can close."], "caution": "Some of these results are doubtful; see the notes after them.", "values": {"net_doping_per_cm3": [1e+18, 1e+19, 1e+20, 1e+21], "seebeck_coefficient_microvolt_per_K": {"300 K": [-4, 17, 103, 34], "600 K": [-39, -31, 39, 73], "900 K": [-50, -46, -8, 99]}, "seebeck_coefficient_with_scattering_by_density_of_states_microvolt_per_K": {"300 K": [-67, -64, -1, 7], "600 K": [-58, -58, -41, 20], "900 K": [-58, -58, -50, 14]}, "seebeck_coefficient_by_axis_microvolt_per_K": {"a": {"300 K": [25, 46, 112, 27], "600 K": [-31, -23, 48, 59], "900 K": [-60, -56, -17, 80]}, "b": {"300 K": [-150, -157, -177, 106], "600 K": [-151, -153, -161, 200], "900 K": [-118, -117, -108, 205]}, "c": {"300 K": [14, 35, 120, 47], "600 K": [19, 26, 91, 92], "900 K": [40, 44, 80, 125]}}, "conductivity_over_relaxation_time_1e18_per_ohm_m_s": {"300 K": [3.5, 3.5, 5.4, 27], "600 K": [8.0, 7.9, 8.1, 26], "900 K": [13, 13, 13, 25]}, "conductivity_over_relaxation_time_by_axis_1e18_per_ohm_m_s": {"a": {"300 K": [7.0, 7.2, 13, 58], "600 K": [17, 17, 18, 55], "900 K": [29, 28, 28, 51]}, "b": {"300 K": [1.6, 1.4, 0.56, 1.5], "600 K": [3.2, 3.1, 2.0, 2.6], "900 K": [4.7, 4.6, 3.8, 4.3]}, "c": {"300 K": [1.8, 1.9, 3.1, 21], "600 K": [4.1, 4.1, 4.7, 21], "900 K": [6.7, 6.8, 7.2, 21]}}, "undoped_seebeck_coefficient_microvolt_per_K": {"300 K": -6, "600 K": -39, "900 K": -50}, "undoped_seebeck_coefficient_with_scattering_by_density_of_states_microvolt_per_K": {"300 K": -67, "600 K": -59, "900 K": -58}, "undoped_seebeck_coefficient_by_axis_microvolt_per_K": {"a": {"300 K": 23, "600 K": -32, "900 K": -60}, "b": {"300 K": -149, "600 K": -150, "900 K": -118}, "c": {"300 K": 12, "600 K": 18, "900 K": 39}}, "undoped_conductivity_over_relaxation_time_1e18_per_ohm_m_s": {"300 K": 3.5, "600 K": 8.0, "900 K": 13}, "undoped_conductivity_over_relaxation_time_by_axis_1e18_per_ohm_m_s": {"a": {"300 K": 7.0, "600 K": 17, "900 K": 29}, "b": {"300 K": 1.6, "600 K": 3.2, "900 K": 4.7}, "c": {"300 K": 1.8, "600 K": 4.1, "900 K": 6.7}}, "undoped_carriers_of_each_sign_per_cm3": {"300 K": 2.7e+19, "600 K": 7.5e+19, "900 K": 1.5e+20}, "fermi_level_below_the_valence_band_top_eV": {"300 K": [-0.01, -0.01, 0.03, 0.21], "600 K": [-0.03, -0.03, 0.01, 0.2], "900 K": [-0.04, -0.04, -0.01, 0.18]}, "conductivity_mass_in_electron_masses": {"300 K": [0.57, 0.58, 0.63, 1.1], "600 K": [0.75, 0.75, 0.78, 1.1], "900 K": [0.91, 0.91, 0.93, 1.2]}, "seebeck_mass_in_electron_masses": {"300 K": [1.4, 1.4, 1.4, 1.1], "600 K": [1.3, 1.3, 1.3, 1.3], "900 K": [1.3, 1.3, 1.3, 1.4]}, "highest_power_factor_over_relaxation_time_1e10_W_per_m_K2_s": {"300 K": 7.4, "600 K": 14, "900 K": 25}, "doping_at_that_power_factor_per_cm3": {"300 K": 2e+20, "600 K": 7e+20, "900 K": 1e+21}, "seebeck_coefficient_at_that_power_factor_microvolt_per_K": {"300 K": 96, "600 K": 83, "900 K": 99}, "with_a_coefficient_of_at_least_100_microvolt_per_K": {"highest_power_factor_over_relaxation_time_1e10_W_per_m_K2_s": {"300 K": 7.3}, "doping_at_that_power_factor_per_cm3": {"300 K": 2e+20}, "seebeck_coefficient_at_that_power_factor_microvolt_per_K": {"300 K": 100}}, "overlap_of_these_bands_eV": 0.03}, "structure": {"cell": {"a": 3.748, "b": 11.104, "c": 5.277}, "sites": [["Cu", "4d", 0, 0.3334, 0], ["Ge", "2a", 0, 0, 0.0305], ["S", "2b", 0, 0.5, 0.2591], ["S", "4d", 0, 0.1678, 0.2563]], "relaxed_in": "r²SCAN", "starting_structure": "a calculated one from the Materials Project"}, "ground_state": {"method": "r²SCAN", "program": "dft", "energy_above_hull_meV_per_atom": 11, "magnetic_order": "none"}, "notes_on_the_results": {"notes": ["The undoped crystal's own electrons and holes change the coefficient by 10 μV/K or more up to 10²⁰ per cm³ at 300 K, up to 10²⁰ at 600 K and up to 10²¹ at 900 K, and the second set's often at heavier doping and lower temperature too. Those values, of which some even have their sign reversed, hang on the overlap, and on giving electrons and holes the same relaxation time. r²SCAN can close a real gap. HSE06 gives these bands a gap of 0.65 eV.", "The bands have an overlap of 0.03 eV, against a gap or overlap of under 0.05 eV without spin–orbit coupling. A narrow gap or an overlap can change much with the method, and these results with it.", "Within 0.3 eV of their top, the valence bands have maxima at Γ (one valley) and at Γ (one valley, 0.27 eV lower).", "If the real crystal has a gap, even HSE06 may leave it too narrow or closed, since the structure was relaxed without one, which can move the bonds that set it.", "The undoped values hang on the overlap, and the coefficient above all on the assumption that electrons and holes have the same relaxation time.", "The values without an axis are for grains of all orientations side by side. It can conduct under 5% as well along b as it does at best, so the coefficient there is of little use, and a few carriers of the other sign can set it.", "The highest power factor is sought among the dopings of 10¹⁷ to 10²¹ per cm³ that give the coefficient the carriers' own sign, and leave the Fermi level within 0.5 eV of the overlap. At 900 K it is still rising at one of those limits. At 300, 600 and 900 K its coefficient is under 100 μV/K in size, so the carriers' own conduction of heat would leave a poor thermoelectric."]}, "run_times": {"this_property": ["r²SCAN+SOC single point with band energies, 4 runs (6 atoms, 480 k-points): from 21 s (bands at 26 k-points) to 52 s (bands at 138 k-points) on 16 vCPUs (AMD EPYC), summing to 2.2 min.", "BoltzTraP2, band interpolation and Boltzmann transport (6 atoms, 10 bands, 325 irreducible k-points): 28 s on 4 vCPUs (AMD EPYC).", "BoltzTraP2, band interpolation and search for valleys (6 atoms, 10 bands, 325 irreducible k-points): 23 s on 4 vCPUs (AMD EPYC).", "Together these used 39 vCPU-minutes."]}}